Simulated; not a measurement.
{"formula": "IrO2", "space_group": "P4_2/mnm", "property": "dilute substitutional solute", "of": {"solute": "Ti", "on_the_site_of": "Ir"}, "method": {"name": "r²SCAN supercell, relaxed in a fixed cell and corrected for its strain", "program": "dft", "known_error": "In pure non-magnetic metals, plain r²SCAN missed 22 measured heats of solution by 0.13 eV on average and up to 0.5, 32 changes of volume by 0.6 Å³ and up to 3.8, with transition metals' the worst, and 18 bindings with a vacancy by 0.07 eV and up to 0.2, and all three heats at saturation were 0.3 to 0.7 eV too high; no compound was checked."}, "notes": ["One atom of Ti took the place of one of Ir in a supercell of 72 atoms that repeats every 9.5 Å, and the atoms were relaxed in the fixed cell.", "No site between the atoms was calculated. Each relaxation kept its starting symmetry, so a lower form with less would have been missed. Zero-point motion and the entropy of vibrations are left out.", "The values leave out spin–orbit coupling."], "values": {"replaces": "Ir", "heat_of_solution_from_its_element_eV": -7.29, "chemical_potential_of_the_replaced_atom_for_that_heat_from_its_element_eV": -0.65, "heat_of_solution_at_saturation_eV": 0.49, "change_of_volume_Å3_per_solute_atom": -0.5}, "structure": {"cell": {"a": 4.487, "c": 3.162}, "sites": [["Ir", "2a", 0, 0, 0], ["O", "4f", 0.3087, 0.3087, 0]], "relaxed_in": "r²SCAN", "starting_structure": "a measured one from the Crystallography Open Database"}, "ground_state": {"method": "r²SCAN", "program": "dft", "energy_above_hull_meV_per_atom": 0, "magnetic_order": "none"}, "notes_on_the_results": {"notes": ["Its heat of solution on Ir is −7.29 eV, counted from ω-Ti (space group P6/mmm, lower in r²SCAN than its usual form), so dissolving it gives off heat. That is for the growth of the host that favours the solute most, with a chemical potential, counted from the element at 0 K, of −0.65 eV for Ir, in equilibrium with O₂ gas at 1000 K and 1 bar. At saturation the heat on Ir is 0.49 eV, with chemical potentials, counted from the elements at 0 K, of −7.13 eV for Ti and 0.00 eV for Ir, in equilibrium with solid TiO₂ from the Materials Project. The higher that is, the less dissolves there. The other elements' sites weren't calculated, and may be cheaper.", "Relaxing moves the nearest atoms: 6 O by 0.02 Å inwards on average. By the cell's stress and the host's bulk modulus, each atom of Ti would shrink the crystal by 0.5 Å³, or 5% of a mean atom's volume. The Ti has next to no moment."]}, "run_times": {"this_property": ["Choice of a supercell: 2 s on 16 vCPUs (AMD EPYC).", "r²SCAN single point, 5 runs: from 12 s (6 atoms, 2,160 k-points) to 2.8 min (72 atoms, 180 k-points) on 16 vCPUs (AMD EPYC), summing to 4.8 min.", "r²SCAN relaxation in a fixed cell, 2 runs (72 atoms, 3×3×3 k-mesh): 39 s (5 steps) and 39 s (4 steps) on 16 vCPUs (AMD EPYC).", "Together these used 97 vCPU-minutes.", "Its runs, timed or not, include those on the perfect crystal, but not any shared ones behind its elements' energies and its competing phases."]}}